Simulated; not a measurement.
{"formula": "CdAt", "space_group": "P-3m1", "property": "refractive index and optical absorption", "method": {"name": "r²SCAN+rVV10 by independent particles, moved to HSE06's gap, without excitons, local fields, phonons or spin–orbit coupling", "program": "dft", "known_error": "In our tests on 54 crystals with direct gaps over 1.2 eV, it missed the refractive index measured below the gap by 3% on average, while Abbe numbers were about a quarter too high, and absorption near the edge was often only half the measured."}, "notes": ["Local fields would lower the index and the absorption most for light polarised perpendicular to its layers. In our tests on four layered semiconductors, that index less the one within the layers was 0.2 to 0.6 too high, so a large birefringence may be half the real one, and a small one many times too small or of the wrong sign. If p, d or f levels of At form a band edge, spin–orbit coupling mixes them, which can shrink the spread between polarisations.", "The onsets share the error of HSE06's gap. We have no test against measurement on compounds of Po or At, and in our tests on 56 of Tl, Pb or Bi, HSE06 without spin–orbit coupling missed the measured gap by 0.5 eV on average, and was usually too wide.", "The remaining notes are on the crystal's structure and ground state.", "Nearly all the compounds of At from which the hull is built are copies of like elements' compounds, so a missing competing phase is likelier than usual.", "Spin–orbit coupling, left out unless a result names it, is strong in At. In our r²SCAN tests it raised four astatides' formation energies by 0.2 eV per At atom, lowered KAtF₄'s by as much, and narrowed the astatides' gaps by up to 0.9 eV.", "The ground state's two gaps alone don't show whether spin–orbit coupling has inverted the bands.", "The gap in r²SCAN+rVV10 is typically 20 to 30% too narrow, by our tests.", "With spin–orbit coupling a gap in r²SCAN+rVV10 is usually too narrow, unless the bands are inverted, so it needn't be nearer the real one than the gap without."], "caution": "Some of these results are doubtful; see the notes after them.", "values": {"refractive_index_at_long_wavelengths": 2.55, "electronic_permittivity": 6.51, "refractive_index_at_589_nm": 2.86, "refractive_index_at_589_nm_by_polarisation": {"across c": 2.73, "along c": 3.13}, "birefringence_at_long_wavelengths": 0.266, "birefringence_at_589_nm": 0.402, "abbe_number": null, "onset_of_direct_absorption_at_1_per_μm_eV": 1.59, "onset_above_band_gap_eV": 0.1, "onset_of_direct_absorption_at_10_per_μm_eV": 2.85, "direct_absorption_at_589_nm_per_μm": 2.3, "efficiency_of_an_ideal_solar_cell_0.5_μm_thick_by_direct_absorption_percent": 26.5}, "structure": {"cell": {"a": 4.373, "c": 9.568}, "sites": [["Cd", "2c", 0, 0, 0.139], ["At", "2d", "1/3", "2/3", 0.3176]], "relaxed_in": "r²SCAN+rVV10", "starting_structure": "a guess, made by putting other elements into another crystal's structure, with its cell estimated from like compounds, by learned potentials and a fit to DFT's volumes"}, "ground_state": {"method": "r²SCAN+rVV10", "program": "dft", "energy_above_hull_meV_per_atom": 56, "magnetic_order": "none"}, "notes_on_the_results": {"notes": ["Every transition is moved up by 0.27 eV, which makes the least direct gap 1.49 eV, as in HSE06. That is also its band gap.", "The transition across r²SCAN+rVV10's least direct gap, at A, is allowed: its Kane energy 2|p|²/m is 3.81 eV, as a mean over polarisations (0.00 across c and 11 along c).", "Some polarisation reaches 1 per μm at 1.51 eV, and at 2.36 eV all of them do, a spread of 0.85 eV. By axis, it is first reached at 2.36 eV across c and 1.51 eV along c.", "Up to 8 eV, the mean ε₂, smoothed by 0.1 eV, has peaks of 10 at 3.9 eV, 11 at 4.9 eV and 7.7 at 6.1 eV.", "Light of 589 nm lies above the direct gap, so the index there is the real part of a complex one, which we haven't tested and which can change fast with the wavelength. The mean index rises by 0.2785 from 656 to 486 nm, for an Abbe number of 6.7, which doesn't count, since the crystal absorbs at or near those wavelengths.", "Sunlight (AM1.5G) offers 29.4 mA/cm² above the band gap of 1.49 eV, of which a film 500 nm thick on a mirror, with no reflection at its front, absorbs 24.2. With only the radiative loss of a perfect absorber with that gap, a film's efficiency would be 26.5%.", "Spin–orbit coupling, which is left out, narrows the least direct gap by 0.58 eV, and may move the onsets by as much. The absorption at 589 nm could then be much stronger. A solar cell's efficiency could be far from this one.", "The remaining notes are on the crystal's structure and ground state.", "The crystal's relaxation began in space group C2/m with 4 atoms in the primitive cell, and ended within 0.03 Å of the higher symmetry of space group P-3m1."]}, "run_times": {"this_property": ["HSE06 single point with band energies (4 atoms, 108 k-points, bands at 1 k-point): 35 s on 16 vCPUs (Intel Xeon).", "r²SCAN+rVV10 single point with independent-particle optics, 2 runs (4 atoms, 120 k-points): 23 s (1 k-point for the optics, 8 empty bands) and 4.9 min (28 empty bands, k·p interpolation between the k-points) on 4 vCPUs (Intel Xeon).", "Together these used 30 vCPU-minutes."]}}